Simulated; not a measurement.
{"series": "Responses to fields and strains: Fluorite oxides with 2 Sr on cation sites and 4 Ta on cation sites, in a cell of 32 formula units, stress-free", "what_changes": "the host", "about": "These values are gathered from the members' own records, and the series may have further members that aren't given here. A pair of members is compared in the methods that have both. The methods disagree on it if two put it in opposite orders, each by more than any stated margin, and it's otherwise too close to tell if one is within that margin. Signs are counted likewise. A percentage is null where the mean size is within the margin. Agreement between methods doesn't show that they're right.", "quantities": [{"quantity": "the polar phase's mean static permittivity", "methods_and_checks": ["DFT, for one domain at 0 K, from structures that the learned potential PET-MAD proposed. Each functional has its own relaxations. Against measurements, the static permittivity of stress-free cells in r²SCAN+rVV10 had errors of −31 to +145% (8 values) in HfO2 and its alloys and −11 to +27% (6 values) in ZrO2 and its alloys."], "members": [{"member": "Hf0.5Zr0.5O2", "r²SCAN+rVV10": 26.1, "r²SCAN": 27.5, "PBEsol": 27.6, "LDA": 25.6, "HSE06": 26.8}, {"member": "HfO2", "r²SCAN+rVV10": 23.9, "r²SCAN": 25.2, "PBEsol": 25.3, "LDA": 23.6, "HSE06": 24.4}, {"member": "ZrO2", "r²SCAN+rVV10": 28.5, "r²SCAN": 30.3, "PBEsol": 29.7, "LDA": 27.6, "HSE06": 29.3}], "agreement": {"margin": 0.3, "all methods": {"on_each_member's_sign": {"agree": 3, "disagree": 0}, "on_each_pair's_order": {"agree": 3, "disagree": 0}}, "r²SCAN against r²SCAN+rVV10": {"on_each_member's_sign": {"agree": 3, "disagree": 0}, "on_each_pair's_order": {"agree": 3, "disagree": 0}, "mean_difference": 1.5, "mean_absolute_difference_as_percent_of_the_mean_size": 5.7, "mean_absolute_difference_in_changes_between_members_as_percent_of_their_mean_size": 10.9}, "PBEsol against r²SCAN+rVV10": {"on_each_member's_sign": {"agree": 3, "disagree": 0}, "on_each_pair's_order": {"agree": 3, "disagree": 0}, "mean_difference": 1.37, "mean_absolute_difference_as_percent_of_the_mean_size": 5.2, "mean_absolute_difference_in_changes_between_members_as_percent_of_their_mean_size": 6.5}, "LDA against r²SCAN+rVV10": {"on_each_member's_sign": {"agree": 3, "disagree": 0}, "on_each_pair's_order": {"agree": 3, "disagree": 0}, "mean_difference": -0.567, "mean_absolute_difference_as_percent_of_the_mean_size": 2.2, "mean_absolute_difference_in_changes_between_members_as_percent_of_their_mean_size": 13.0}, "HSE06 against r²SCAN+rVV10": {"on_each_member's_sign": {"agree": 3, "disagree": 0}, "on_each_pair's_order": {"agree": 3, "disagree": 0}, "mean_difference": 0.667, "mean_absolute_difference_as_percent_of_the_mean_size": 2.5, "mean_absolute_difference_in_changes_between_members_as_percent_of_their_mean_size": 6.5}}}, {"quantity": "the polar phase's e33, in C/m²", "methods_and_checks": ["DFT, for one domain at 0 K, from structures that the learned potential PET-MAD proposed. Each functional has its own relaxations. Signs are for an axis along the polarisation, as counted from the fluorite structure. This quantity wasn't checked against measurements in HfO2 or ZrO2."], "members": [{"member": "Hf0.5Zr0.5O2", "r²SCAN+rVV10": -1.23, "r²SCAN": -1.22, "PBEsol": -1.12, "LDA": -1.22, "HSE06": -1.34}, {"member": "HfO2", "r²SCAN+rVV10": -1.18, "r²SCAN": -1.2, "PBEsol": -1.09, "LDA": -1.15, "HSE06": -1.29}, {"member": "ZrO2", "r²SCAN+rVV10": -1.4, "r²SCAN": -1.47, "PBEsol": -1.23, "LDA": -1.37, "HSE06": -1.56}], "agreement": {"margin": 0.015, "all methods": {"on_each_member's_sign": {"agree": 3, "disagree": 0}, "on_each_pair's_order": {"agree": 3, "disagree": 0}}, "r²SCAN against r²SCAN+rVV10": {"on_each_member's_sign": {"agree": 3, "disagree": 0}, "on_each_pair's_order": {"agree": 3, "disagree": 0}, "mean_difference": -0.0267, "mean_absolute_difference_as_percent_of_the_mean_size": 2.6, "mean_absolute_difference_in_changes_between_members_as_percent_of_their_mean_size": 36.4}, "PBEsol against r²SCAN+rVV10": {"on_each_member's_sign": {"agree": 3, "disagree": 0}, "on_each_pair's_order": {"agree": 3, "disagree": 0}, "mean_difference": 0.123, "mean_absolute_difference_as_percent_of_the_mean_size": 9.7, "mean_absolute_difference_in_changes_between_members_as_percent_of_their_mean_size": 36.4}, "LDA against r²SCAN+rVV10": {"on_each_member's_sign": {"agree": 3, "disagree": 0}, "on_each_pair's_order": {"agree": 3, "disagree": 0}, "mean_difference": 0.0233, "mean_absolute_difference_as_percent_of_the_mean_size": 1.8, "mean_absolute_difference_in_changes_between_members_as_percent_of_their_mean_size": 9.1}, "HSE06 against r²SCAN+rVV10": {"on_each_member's_sign": {"agree": 3, "disagree": 0}, "on_each_pair's_order": {"agree": 3, "disagree": 0}, "mean_difference": -0.127, "mean_absolute_difference_as_percent_of_the_mean_size": 10.0, "mean_absolute_difference_in_changes_between_members_as_percent_of_their_mean_size": 22.7}}}, {"quantity": "the polar phase's d33 with its plane clamped, in pm/V", "methods_and_checks": ["DFT, for one domain at 0 K, from structures that the learned potential PET-MAD proposed. Each functional has its own relaxations. Signs are for an axis along the polarisation, as counted from the fluorite structure. This quantity wasn't checked against measurements in HfO2 or ZrO2."], "members": [{"member": "Hf0.5Zr0.5O2", "r²SCAN+rVV10": -3.17, "r²SCAN": -3.19, "PBEsol": -3.02, "LDA": -3.13, "HSE06": -3.47}, {"member": "HfO2", "r²SCAN+rVV10": -2.97, "r²SCAN": -3.08, "PBEsol": -2.88, "LDA": -2.89, "HSE06": -3.29}, {"member": "ZrO2", "r²SCAN+rVV10": -3.75, "r²SCAN": -3.97, "PBEsol": -3.38, "LDA": -3.62, "HSE06": -4.16}], "agreement": {"margin": 0.05, "all methods": {"on_each_member's_sign": {"agree": 3, "disagree": 0}, "on_each_pair's_order": {"agree": 3, "disagree": 0}}, "r²SCAN against r²SCAN+rVV10": {"on_each_member's_sign": {"agree": 3, "disagree": 0}, "on_each_pair's_order": {"agree": 3, "disagree": 0}, "mean_difference": -0.117, "mean_absolute_difference_as_percent_of_the_mean_size": 3.5, "mean_absolute_difference_in_changes_between_members_as_percent_of_their_mean_size": 25.6}, "PBEsol against r²SCAN+rVV10": {"on_each_member's_sign": {"agree": 3, "disagree": 0}, "on_each_pair's_order": {"agree": 3, "disagree": 0}, "mean_difference": 0.203, "mean_absolute_difference_as_percent_of_the_mean_size": 6.2, "mean_absolute_difference_in_changes_between_members_as_percent_of_their_mean_size": 35.9}, "LDA against r²SCAN+rVV10": {"on_each_member's_sign": {"agree": 3, "disagree": 0}, "on_each_pair's_order": {"agree": 3, "disagree": 0}, "mean_difference": 0.0833, "mean_absolute_difference_as_percent_of_the_mean_size": 2.5, "mean_absolute_difference_in_changes_between_members_as_percent_of_their_mean_size": 11.5}, "HSE06 against r²SCAN+rVV10": {"on_each_member's_sign": {"agree": 3, "disagree": 0}, "on_each_pair's_order": {"agree": 3, "disagree": 0}, "mean_difference": -0.343, "mean_absolute_difference_as_percent_of_the_mean_size": 10.4, "mean_absolute_difference_in_changes_between_members_as_percent_of_their_mean_size": 14.1}}}, {"quantity": "the tetragonal phase's mean static permittivity", "methods_and_checks": ["DFT, for one domain at 0 K, from structures that the learned potential PET-MAD proposed. Each functional has its own relaxations. Against measurements, the static permittivity of stress-free cells in r²SCAN+rVV10 had errors of −31 to +145% (8 values) in HfO2 and its alloys and −11 to +27% (6 values) in ZrO2 and its alloys."], "members": [{"member": "Hf0.5Zr0.5O2", "note": "In every method the tetragonal cell has distorted with the cell's own period, and only 38 to 42% of the Hf and Zr that could have eight bonds keep them. That can halve its permittivity.", "r²SCAN+rVV10": 29.5, "r²SCAN": 31.1, "PBEsol": 32.1, "LDA": 30.0, "HSE06": 31.1}, {"member": "HfO2", "note": "In every method the tetragonal cell has distorted with the cell's own period, and only 35 to 38% of the Hf and Zr that could have eight bonds keep them. That can halve its permittivity.", "r²SCAN+rVV10": 27.3, "r²SCAN": 29.0, "PBEsol": 29.3, "HSE06": 28.4}, {"member": "ZrO2", "note": "In r²SCAN+rVV10, r²SCAN, PBEsol and HSE06 the tetragonal cell has distorted with the cell's own period, and only 31 to 35% of the Hf and Zr that could have eight bonds keep them. That can halve its permittivity. The other methods are in a less distorted form. The tetragonal phase's atoms moved further after its cell was relaxed, which leaves a stress of 0.6 GPa in r²SCAN+rVV10 and 0.8 GPa in PBEsol.", "r²SCAN+rVV10": 38.3, "r²SCAN": 37.2, "PBEsol": 35.0, "LDA": 45.9, "HSE06": 35.2}], "agreement": {"margin": 0.4, "all methods": {"on_each_member's_sign": {"agree": 3, "disagree": 0}, "on_each_pair's_order": {"agree": 3, "disagree": 0}}, "r²SCAN against r²SCAN+rVV10": {"on_each_member's_sign": {"agree": 3, "disagree": 0}, "on_each_pair's_order": {"agree": 3, "disagree": 0}, "mean_difference": 0.733, "mean_absolute_difference_as_percent_of_the_mean_size": 4.6, "mean_absolute_difference_in_changes_between_members_as_percent_of_their_mean_size": 25.5}, "PBEsol against r²SCAN+rVV10": {"on_each_member's_sign": {"agree": 3, "disagree": 0}, "on_each_pair's_order": {"agree": 3, "disagree": 0}, "mean_difference": 0.433, "mean_absolute_difference_as_percent_of_the_mean_size": 8.3, "mean_absolute_difference_in_changes_between_members_as_percent_of_their_mean_size": 53.6}, "HSE06 against r²SCAN+rVV10": {"on_each_member's_sign": {"agree": 3, "disagree": 0}, "on_each_pair's_order": {"agree": 3, "disagree": 0}, "mean_difference": -0.133, "mean_absolute_difference_as_percent_of_the_mean_size": 6.1, "mean_absolute_difference_in_changes_between_members_as_percent_of_their_mean_size": 42.7}, "LDA against r²SCAN+rVV10": {"on_each_member's_sign": {"agree": 2, "disagree": 0}, "on_each_pair's_order": {"agree": 1, "disagree": 0}, "mean_difference": 4.05, "mean_absolute_difference_as_percent_of_the_mean_size": 11.9, "mean_absolute_difference_in_changes_between_members_as_percent_of_their_mean_size": 80.7}}}, {"quantity": "the monoclinic phase's mean static permittivity", "methods_and_checks": ["DFT, for one domain at 0 K, from structures that the learned potential PET-MAD proposed. Each functional has its own relaxations. Against measurements, the static permittivity of stress-free cells in r²SCAN+rVV10 had errors of −31 to +145% (8 values) in HfO2 and its alloys and −11 to +27% (6 values) in ZrO2 and its alloys."], "members": [{"member": "Hf0.5Zr0.5O2", "r²SCAN+rVV10": 19.8, "r²SCAN": 20.5, "PBEsol": 20.8, "LDA": 19.5, "HSE06": 20.0}, {"member": "HfO2", "r²SCAN+rVV10": 18.7, "r²SCAN": 19.3, "PBEsol": 19.6, "LDA": 18.6, "HSE06": 18.8}, {"member": "ZrO2", "r²SCAN+rVV10": 21.0, "r²SCAN": 21.6, "PBEsol": 21.9, "LDA": 20.5, "HSE06": 21.0}], "agreement": {"margin": 0.2, "all methods": {"on_each_member's_sign": {"agree": 3, "disagree": 0}, "on_each_pair's_order": {"agree": 3, "disagree": 0}}, "r²SCAN against r²SCAN+rVV10": {"on_each_member's_sign": {"agree": 3, "disagree": 0}, "on_each_pair's_order": {"agree": 3, "disagree": 0}, "mean_difference": 0.633, "mean_absolute_difference_as_percent_of_the_mean_size": 3.2, "mean_absolute_difference_in_changes_between_members_as_percent_of_their_mean_size": 4.3}, "PBEsol against r²SCAN+rVV10": {"on_each_member's_sign": {"agree": 3, "disagree": 0}, "on_each_pair's_order": {"agree": 3, "disagree": 0}, "mean_difference": 0.933, "mean_absolute_difference_as_percent_of_the_mean_size": 4.7, "mean_absolute_difference_in_changes_between_members_as_percent_of_their_mean_size": 4.3}, "LDA against r²SCAN+rVV10": {"on_each_member's_sign": {"agree": 3, "disagree": 0}, "on_each_pair's_order": {"agree": 3, "disagree": 0}, "mean_difference": -0.3, "mean_absolute_difference_as_percent_of_the_mean_size": 1.5, "mean_absolute_difference_in_changes_between_members_as_percent_of_their_mean_size": 17.4}, "HSE06 against r²SCAN+rVV10": {"on_each_member's_sign": {"agree": 3, "disagree": 0}, "on_each_pair's_order": {"agree": 3, "disagree": 0}, "mean_difference": 0.1, "mean_absolute_difference_as_percent_of_the_mean_size": 0.5, "mean_absolute_difference_in_changes_between_members_as_percent_of_their_mean_size": 8.7}}}]}